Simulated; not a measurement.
{"formula": "TbOsB2", "space_group": "Pnma", "property": "orbital make-up of the electronic states", "method": {"name": "r²SCAN, with Löwdin's projections of the states", "program": "our DFT code", "known_error": "In our tests on 61 crystals, our DFT code and VASP agreed within 0.05 eV on a centre and 1 point on a share nine times in ten, but another choice of orbitals often changes a share by 10 to 60% of itself, and typically moves a centre by 0.1 eV, or by 0.3 for an early metal's d and 0.7 for a metal's p."}, "notes": ["Our DFT code projects the states on free atoms' orbitals, made orthogonal by Löwdin's method, and our own script averages over energy, so counts and shares are approximate.", "A shell's centre is the mean energy of the middle 80% of its filled states, over all its element's atoms, and its marks are the means around their 10% and 90% points. Its count includes its share of the bonds, so a formally empty shell has one too.", "Energies are from the Fermi level, and states are counted down to −12 eV, or −17 for Tb 5d and B 2p. A shell may have gaps between its marks, so its centre is a mean and needn't be a level. Weight in a distant band can pull a mark far out, and the centre too.", "Densities of states are of both spins, and are converged to about 5%, except beside narrow peaks and in dips. Those at the Fermi level are averaged over about 0.1 eV, so beside a steep edge they take in its tail.", "The rest of the states lies in shells that aren't named, such as most elements' outer s, or in no orbital, as between the atoms. Most metals' empty p shells aren't projected on, so their neighbours' counts and shares take in part of that weight.", "The d shell of Tb is wide enough to take in part of the neighbours' states, so its weight in the filled states and at the Fermi level can be too high.", "These states are calculated without spin–orbit coupling, which would split Os 5d.", "The remaining notes are on the crystal's structure and ground state.", "Tb is calculated as trivalent, with its 4f electrons held in the core, so their moment and levels are left out. Its PAW file is pslibrary's, regenerated with an added f projector that was set by agreement with VASP.", "The ground state's values with spin–orbit coupling are our DFT code's without it, plus the changes that VASP finds in r²SCAN, since our DFT code can't add it with our PAW files that hold 4f electrons in the core."], "values": {"filled_shells": {"Tb 5d": {"electrons_per_atom": 2.2, "centre_eV": -3.09, "lower_mark_eV": -8.0, "upper_mark_eV": -0.7}, "Os 5d": {"electrons_per_atom": 6.8, "centre_eV": -3.13, "lower_mark_eV": -6.3, "upper_mark_eV": -0.9}, "B 2p": {"electrons_per_atom": 2.5, "centre_eV": -4.26, "lower_mark_eV": -8.6, "upper_mark_eV": -1.1}}, "states_at_the_fermi_level_per_eV_per_atom": 0.38, "mean_states_per_eV_per_atom_in_ranges_from_the_fermi_level": {"−1.5 to 0 eV": 0.46, "−0.3 to 0 eV": 0.52, "0 to 0.3 eV": 0.38, "0 to 1.5 eV": 0.24}, "shares_at_the_fermi_level_percent": {"Os 5d": 51, "B 2p": 25, "Tb 5d": 16, "the rest": 7}, "states_at_the_fermi_level_per_eV_per_atom_of_its_element": {"Tb 5d": 0.25, "Os 5d": 0.78, "B 2p": 0.19}}, "structure": {"cell": {"a": 5.893, "b": 5.315, "c": 6.384}, "sites": [["Tb", "4c", 0.009, 0.25, 0.164], ["Os", "4c", 0.1771, 0.25, 0.6806], ["B", "8d", 0.136, 0.5825, 0.459]], "relaxed_in": "r²SCAN", "starting_structure": "a calculated one from the Materials Project"}, "ground_state": {"method": "r²SCAN", "program": "our DFT code", "energy_above_hull_meV_per_atom": 0, "magnetic_order_without_4f_moments": "none"}, "notes_on_the_results": {"notes": ["Within 1.5 eV of the Fermi level the density of states, per eV and atom and averaged over about 0.1 eV, is highest (0.74) at −1.05 eV. Within 1.5 eV of the Fermi level it is lowest (0.070) at +0.95 eV."]}, "run_times": {"this_property": ["Our DFT code, r²SCAN single point with density of states (16 atoms, 252 k-points, 1,573-point k-mesh for the density of states): 34 s on 16 vCPUs (AMD EPYC)."]}}